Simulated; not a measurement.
{"material": "amorphous Ga₁O₀.₉₁N₀.₃₉ on GaN", "family": "amorphous insulators on GaN and silicon carbide", "design": {"channel": "GaN", "host": "Ga", "guest": null, "share": 0.2, "nitrogen": 0.3}, "what": "one cell of amorphous Ga₁O₀.₉₁N₀.₃₉", "formula": "Ga56N22O51", "method": "Quenched from the melt with the learned potential PET-MAD, which also gave the vibrations, and relaxed with its cell in r²SCAN (our DFT code). The gap with vibrations is from one snapshot, so its difference from the gap at rest is noisy. A gap is at Γ. It passes over one filled level for every 20 anions, and up to as many empty ones that are spread over fewer than ten atoms. The optical permittivity is from r²SCAN in VASP.", "check_against_measurements": {"summary": "Barriers for holes were compared with 18 photoemission values from three groups, mostly of simple oxides on GaN. A change of insulator within one group's values was 0.63 eV off, against 1.03 eV for predicting no change, but among the metal oxides alone it was hardly better than predicting no change. Barriers for electrons failed the same check (1.6 eV off, no better than no change), and oxynitrides, the interface's own dipole and the other properties are unchecked.", "properties": {"barrier for holes": {"bar": "missed, with an error in a change of 0.63 eV, where 0.5 was allowed and predicting no change gives 1.03", "least_change_taken_as_resolved": "0.65 eV"}}, "failed": {"barrier for electrons": "an error in a change of 1.63 eV, against a bar of 0.50 and 1.60 for predicting no change"}}, "known_limit": "Against 12 measured cases on GaN and SiC, ten of this method's conduction edges were within about 0.8 eV, as often high as low. MgO's was about 3 eV too low, and that of an oxide of Al and Ti 1.5 eV too high. So a change in the barrier for electrons between insulators was no better than predicting none.", "caveats": ["By our own rule, a cell is partly crystallised if its cations' strongest Bragg peak is over half a perfect crystal's. Glassy ones have 0.15 to 0.4 of it, and some lie between.", "The hybrid's gaps of these glasses can miss those of real films by about 2 eV either way. Silica's is 9.9 eV against a measured 8.9 (Afanas'ev and Stesmans, 2000), and MgO's barriers on GaN are 2.3 eV for holes and 0.1 for electrons, against a measured 1.2 and 2.8 (Supardan and colleagues, 2019)."], "quench_ps": 15.3, "partly_crystallised": false, "density_g_cm3": 5.214, "optical_permittivity_zz": 4.106, "gap_ev": {"r2scan": 2.11, "hse06": 3.091, "dielectric_dependent_pbe0": 3.758, "dielectric_dependent_pbe0_with_vibrations": 3.503}, "cations": {"Ga": {"anions_around": 4.304, "median_bond_angstrom": 1.905}}, "largest_force_left_ev_angstrom": 0.024, "structure_from_learned_potential": {"lattice_angstrom": [[11.74, 0.0, 0.0], [0.0, 11.74, 0.0], [0.0, 0.0, 11.74]], "sites_fractional": [["O", 0.2386, 0.3692, 0.8446], ["O", 0.2418, 0.1463, 0.572], ["N", 0.2329, 0.9658, 0.3725], ["Ga", 0.0402, 0.0562, 0.8251], ["N", 0.6693, 0.66, 0.5428], ["Ga", 0.5778, 0.3149, 0.6991], ["N", 0.899, 0.7934, 0.6323], ["N", 0.7646, 0.042, 0.7093], ["Ga", 0.3376, 0.4852, 0.4887], ["O", 0.6422, 0.9386, 0.1328], ["O", 0.3106, 0.5788, 0.8696], ["N", 0.4327, 0.7912, 0.1238], ["O", 0.2407, 0.3368, 0.1029], ["N", 0.9758, 0.9057, 0.8326], ["Ga", 0.1678, 0.2745, 0.5145], ["O", 0.9719, 0.4794, 0.4317], ["O", 0.837, 0.5545, 0.2139], ["Ga", 0.7938, 0.6736, 0.6503], ["O", 0.9014, 0.412, 0.8839], ["Ga", 0.9896, 0.5382, 0.9211], ["Ga", 0.8195, 0.3243, 0.9931], ["Ga", 0.718, 0.2777, 0.4382], ["O", 0.4209, 0.702, 0.6618], ["Ga", 0.2831, 0.8432, 0.0881], ["Ga", 0.5582, 0.3259, 0.1049], ["Ga", 0.7256, 0.1402, 0.2382], ["Ga", 0.2316, 0.0931, 0.9672], ["Ga", 0.543, 0.8539, 0.222], ["Ga", 0.8637, 0.1497, 0.6533], ["O", 0.487, 0.9746, 0.3055], ["N", 0.2619, 0.5384, 0.6205], ["Ga", 0.7053, 0.7732, 0.4282], ["Ga", 0.2326, 0.7028, 0.5794], ["Ga", 0.1657, 0.4537, 0.7239], ["O", 0.0809, 0.5885, 0.2726], ["Ga", 0.8182, 0.8944, 0.7592], ["O", 0.0013, 0.1582, 0.7187], ["Ga", 0.493, 0.17, 0.2866], ["Ga", 0.7781, 0.8954, 0.0683], ["Ga", 0.4751, 0.8019, 0.9563], ["O", 0.3161, 0.8153, 0.9195], ["N", 0.5383, 0.6551, 0.9559], ["O", 0.0569, 0.9443, 0.5733], ["Ga", 0.4542, 0.6305, 0.1015], ["N", 0.6948, 0.4332, 0.3688], ["Ga", 0.5455, 0.5059, 0.8956], ["Ga", 0.3866, 0.9128, 0.4246], ["N", 0.8231, 0.5058, 0.6361], ["Ga", 0.2849, 0.8966, 0.7817], ["Ga", 0.7431, 0.0949, 0.8588], ["Ga", 0.506, 0.6881, 0.5301], ["O", 0.1269, 0.736, 0.9896], ["O", 0.3061, 0.7703, 0.4537], ["N", 0.1906, 0.7804, 0.719], ["Ga", 0.4691, 0.082, 0.8385], ["Ga", 0.9301, 0.6014, 0.332], ["Ga", 0.2628, 0.4638, 0.9865], ["O", 0.3081, 0.568, 0.1083], ["Ga", 0.7804, 0.397, 0.2338], ["Ga", 0.3893, 0.3105, 0.8419], ["N", 0.1004, 0.508, 0.0343], ["O", 0.85, 0.2678, 0.5483], ["O", 0.6545, 0.7544, 0.2791], ["O", 0.8357, 0.0413, 0.1628], ["O", 0.0674, 0.1742, 0.443], ["Ga", 0.6023, 0.0008, 0.4439], ["N", 0.4712, 0.3453, 0.2505], ["O", 0.1901, 0.774, 0.2006], ["O", 0.7368, 0.9242, 0.4454], ["Ga", 0.54, 0.4706, 0.3262], ["Ga", 0.9659, 0.9573, 0.2225], ["Ga", 0.3903, 0.5631, 0.7252], ["Ga", 0.1454, 0.0382, 0.4903], ["O", 0.3622, 0.1691, 0.9323], ["N", 0.4678, 0.5512, 0.4453], ["O", 0.0729, 0.3395, 0.2663], ["O", 0.8412, 0.169, 0.9576], ["Ga", 0.1112, 0.4595, 0.3594], ["O", 0.4873, 0.958, 0.9472], ["O", 0.8604, 0.7177, 0.4004], ["Ga", 0.7263, 0.6755, 0.9161], ["O", 0.4649, 0.3901, 0.9834], ["Ga", 0.7873, 0.4329, 0.7743], ["O", 0.9351, 0.8614, 0.0966], ["O", 0.2528, 0.9982, 0.0953], ["Ga", 0.3875, 0.11, 0.6236], ["O", 0.0846, 0.5682, 0.796], ["O", 0.3262, 0.1691, 0.2711], ["O", 0.7556, 0.9426, 0.9216], ["Ga", 0.9318, 0.4073, 0.5679], ["N", 0.7091, 0.3839, 0.0892], ["Ga", 0.9584, 0.1386, 0.07], ["O", 0.6019, 0.1361, 0.911], ["N", 0.8313, 0.2523, 0.3005], ["Ga", 0.2134, 0.0613, 0.241], ["N", 0.459, 0.2082, 0.7264], ["O", 0.4549, 0.0369, 0.5069], ["Ga", 0.154, 0.6324, 0.1305], ["Ga", 0.1968, 0.6846, 0.8533], ["O", 0.4008, 0.9834, 0.7279], ["N", 0.6315, 0.1485, 0.3807], ["O", 0.9016, 0.6685, 0.9244], ["O", 0.7325, 0.7542, 0.7799], ["N", 0.4832, 0.4383, 0.7629], ["O", 0.077, 0.1295, 0.9649], ["O", 0.1972, 0.0168, 0.8309], ["O", 0.7363, 0.7356, 0.0617], ["Ga", 0.3122, 0.3265, 0.2478], ["Ga", 0.6886, 0.5002, 0.5187], ["O", 0.7013, 0.5262, 0.8678], ["Ga", 0.1706, 0.8102, 0.36], ["Ga", 0.0407, 0.8397, 0.6969], ["O", 0.5247, 0.828, 0.4588], ["Ga", 0.9845, 0.8022, 0.9574], ["O", 0.098, 0.7223, 0.4786], ["N", 0.5832, 0.1669, 0.1482], ["N", 0.245, 0.3815, 0.407], ["Ga", 0.7055, 0.6402, 0.1823], ["O", 0.0117, 0.8799, 0.3458], ["O", 0.6243, 0.3549, 0.5574], ["Ga", 0.9857, 0.2109, 0.3088], ["N", 0.052, 0.0952, 0.2086], ["Ga", 0.5743, 0.0502, 0.0436], ["Ga", 0.0836, 0.3703, 0.1122], ["O", 0.082, 0.3673, 0.6155], ["O", 0.9504, 0.2974, 0.0868], ["Ga", 0.9597, 0.8172, 0.4842], ["O", 0.566, 0.5623, 0.1903], ["O", 0.7163, 0.2947, 0.7774]]}, "structure_after_r2scan": {"lattice_angstrom": [[11.807, 0.312, -0.361], [0.312, 11.617, 0.015], [-0.361, 0.015, 11.695]], "sites_fractional": [["O", 0.2442, 0.3671, 0.8438], ["O", 0.2514, 0.1509, 0.5628], ["N", 0.2327, 0.9666, 0.372], ["Ga", 0.052, 0.0685, 0.8067], ["N", 0.6651, 0.659, 0.5317], ["Ga", 0.5838, 0.3198, 0.7114], ["N", 0.9152, 0.796, 0.6135], ["N", 0.7622, 0.0568, 0.7127], ["Ga", 0.3353, 0.4786, 0.4956], ["O", 0.618, 0.9078, 0.1172], ["O", 0.3197, 0.5752, 0.8821], ["N", 0.4131, 0.7889, 0.1381], ["O", 0.2256, 0.329, 0.107], ["N", 0.9816, 0.9225, 0.8166], ["Ga", 0.1685, 0.2785, 0.5062], ["O", 0.9614, 0.4765, 0.4227], ["O", 0.808, 0.5383, 0.1948], ["Ga", 0.7993, 0.6833, 0.6327], ["O", 0.8973, 0.43, 0.8881], ["Ga", 0.9961, 0.5485, 0.9084], ["Ga", 0.8068, 0.3185, 0.9714], ["Ga", 0.7196, 0.2752, 0.4402], ["O", 0.4316, 0.6899, 0.6625], ["Ga", 0.2631, 0.8375, 0.0849], ["Ga", 0.5365, 0.317, 0.106], ["Ga", 0.7218, 0.1268, 0.2471], ["Ga", 0.244, 0.0983, 0.9653], ["Ga", 0.5284, 0.8488, 0.2365], ["Ga", 0.8405, 0.1889, 0.6865], ["O", 0.49, 0.99, 0.3072], ["N", 0.2782, 0.5297, 0.6333], ["Ga", 0.6976, 0.7593, 0.4108], ["Ga", 0.2505, 0.6981, 0.5924], ["Ga", 0.1735, 0.456, 0.724], ["O", 0.0579, 0.5883, 0.2618], ["Ga", 0.834, 0.9092, 0.7088], ["O", 0.9862, 0.1933, 0.7367], ["Ga", 0.4895, 0.1613, 0.2852], ["Ga", 0.7737, 0.8778, 0.094], ["Ga", 0.4783, 0.8004, 0.9868], ["O", 0.326, 0.8086, 0.9174], ["N", 0.5445, 0.6445, 0.0083], ["O", 0.081, 0.9762, 0.6035], ["Ga", 0.4336, 0.624, 0.1245], ["N", 0.69, 0.4238, 0.3703], ["Ga", 0.5902, 0.5038, 0.9343], ["Ga", 0.3879, 0.9175, 0.4231], ["N", 0.8307, 0.5131, 0.6303], ["Ga", 0.2951, 0.8972, 0.7823], ["Ga", 0.7518, 0.0567, 0.8732], ["Ga", 0.4975, 0.6821, 0.5189], ["O", 0.1389, 0.7544, 0.9932], ["O", 0.3119, 0.7777, 0.4749], ["N", 0.2008, 0.7797, 0.722], ["Ga", 0.4745, 0.0781, 0.8362], ["Ga", 0.9061, 0.5868, 0.3071], ["Ga", 0.2693, 0.4533, 0.9975], ["O", 0.2965, 0.5597, 0.1278], ["Ga", 0.756, 0.3923, 0.2207], ["Ga", 0.3979, 0.3134, 0.8518], ["N", 0.1015, 0.5157, 0.0297], ["O", 0.848, 0.2741, 0.5487], ["O", 0.6565, 0.7455, 0.2581], ["O", 0.8071, 0.9919, 0.212], ["O", 0.0668, 0.1805, 0.4336], ["Ga", 0.6077, 0.008, 0.4514], ["N", 0.4622, 0.3331, 0.2562], ["O", 0.184, 0.7719, 0.2107], ["O", 0.7217, 0.9025, 0.4677], ["Ga", 0.5302, 0.4575, 0.334], ["Ga", 0.964, 0.9579, 0.2259], ["Ga", 0.4067, 0.5579, 0.7464], ["Ga", 0.147, 0.0411, 0.4893], ["O", 0.374, 0.1657, 0.9322], ["N", 0.4576, 0.5419, 0.4464], ["O", 0.0591, 0.3457, 0.2592], ["O", 0.8398, 0.1527, 0.9694], ["Ga", 0.1009, 0.4638, 0.3566], ["O", 0.4765, 0.9553, 0.9474], ["O", 0.8563, 0.711, 0.3836], ["Ga", 0.7635, 0.7184, 0.8955], ["O", 0.4254, 0.3826, 0.0024], ["Ga", 0.7892, 0.4608, 0.7715], ["O", 0.9457, 0.8656, 0.0973], ["O", 0.247, 0.9981, 0.0936], ["Ga", 0.3959, 0.113, 0.6221], ["O", 0.0914, 0.5747, 0.7908], ["O", 0.3183, 0.1649, 0.2734], ["O", 0.7697, 0.9115, 0.9379], ["Ga", 0.9348, 0.4075, 0.5633], ["N", 0.6773, 0.3862, 0.0528], ["Ga", 0.9807, 0.1503, 0.053], ["O", 0.6121, 0.116, 0.913], ["N", 0.8211, 0.2474, 0.2823], ["Ga", 0.208, 0.0611, 0.2371], ["N", 0.4665, 0.2135, 0.7272], ["O", 0.467, 0.0231, 0.5177], ["Ga", 0.1457, 0.6343, 0.1353], ["Ga", 0.2087, 0.6893, 0.8599], ["O", 0.4023, 0.9848, 0.7245], ["N", 0.636, 0.1491, 0.3878], ["O", 0.923, 0.6933, 0.9027], ["O", 0.7464, 0.7811, 0.7493], ["N", 0.5088, 0.4359, 0.8024], ["O", 0.0916, 0.1459, 0.9536], ["O", 0.2064, 0.0204, 0.8299], ["O", 0.7617, 0.7222, 0.054], ["Ga", 0.3027, 0.3239, 0.2519], ["Ga", 0.6903, 0.4975, 0.5187], ["O", 0.706, 0.5717, 0.8505], ["Ga", 0.1772, 0.8096, 0.367], ["Ga", 0.0541, 0.8471, 0.6892], ["O", 0.5084, 0.8038, 0.4102], ["Ga", 0.9883, 0.8303, 0.9511], ["O", 0.1119, 0.7122, 0.4764], ["N", 0.5803, 0.1592, 0.1507], ["N", 0.2398, 0.3844, 0.4046], ["Ga", 0.6705, 0.6347, 0.1415], ["O", 0.0172, 0.8892, 0.3597], ["O", 0.6265, 0.3602, 0.5702], ["Ga", 0.9786, 0.2177, 0.2964], ["N", 0.0419, 0.0948, 0.2007], ["Ga", 0.5667, 0.0426, 0.0461], ["Ga", 0.0716, 0.3811, 0.1058], ["O", 0.0889, 0.3741, 0.6081], ["O", 0.9416, 0.3064, 0.0732], ["Ga", 0.9653, 0.7903, 0.4661], ["O", 0.5525, 0.5479, 0.2068], ["O", 0.7398, 0.3077, 0.7844]]}, "run_times": ["r²SCAN and HSE06 on the channel's crystal in our DFT code (4 atoms): 11 s on 16 vCPUs (Intel Xeon).", "melt, quench and vibrations of the glass with PET-MAD, 6 runs (129 atoms): 2,944 to 3,300 s each on 4 vCPUs (AMD EPYC).", "r²SCAN relaxation of the glass in our DFT code, 6 runs (129 atoms): 248 to 1,184 s each on 16 vCPUs (Intel Xeon).", "levels of the glass in our DFT code, once with HSE06 and twice with dielectric-dependent PBE0, 6 runs (129 atoms): 490 to 1,210 s each on 16 vCPUs (AMD EPYC, Intel Xeon).", "melt and quench of the insulator on the channel with PET-MAD, 10 runs (314 atoms): 1,257 to 2,028 s each on 16 vCPUs (AMD EPYC, Intel Xeon).", "r²SCAN relaxation of the stack in our DFT code, 10 runs (404 atoms): 375 to 792 s each on 16 vCPUs (AMD EPYC, Intel Xeon)."]}